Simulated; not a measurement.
{"step": "BHF2* → BF2* + H*", "face": "Ru(0001)", "about": "Part of a network of reactions for the thermal atomic layer deposition of Ru on itself. The slab was cut from the crystal at rev-vdW-DF2's lattice (a = 2.711, c = 4.276 Å), and is 6.4 Å thick, with its lowest 50% of atoms held. In rev-vdW-DF2's tests of this slab with Cl, CO and an adatom, a finer k-mesh than the energies' moved an energy of adsorption by up to 0.01 eV (0.5%), a wider cell (where the site was the same) by 0.01 eV (0.6%), and more held layers by 0.07 eV (3.3%), where the percentages are of those energies' mean size.", "method": "Plane-wave PAW DFT in our DFT code. rev-vdW-DF2 made the structures and vibrations, from starts that learned potentials proposed, and r²SCAN+rVV10, optB88-vdW and RPBE are single points on those structures. optB88-vdW is close kin to rev-vdW-DF2, so their agreement shows little, and RPBE has no dispersion, so it binds large fragments too weakly. A star marks what is adsorbed. Each fragment is alone in its cell on a clean face, where a film that grows is crowded and rough. Energies are electronic, with no zero-point energy unless they say so. The slab is Ru64, with its lowest 32 atoms held, in a cell of 1.02 nm² by 22.5 Å, with a dipole correction. Its k-mesh is 2×2 shifted for structures and 3×3 shifted for energies, which are extrapolated from a Gaussian smearing of 0.2 eV. Each energy had a search for lower electronic states. rev-vdW-DF2's also tested for a magnet, and the other methods have spin only where it found one. Wavenumbers are with the slab held still, so by the reduced mass the stretch of a bond to one of its atoms is too low, by up to about half where that atom is much the lighter. Reactants and products are each at their lowest found, and apart, from runs that aren't among those timed here. Free molecules and solids were relaxed in rev-vdW-DF2 too, in cells and meshes of their own, and each method has one cutoff for them and the slab. Atoms count as bonded within 1.22 times the sum of their covalent radii plus 0.1 Å, and hollows of different stacking aren't told apart.", "search": "The learned potential PET-MAD began 18 scans and 40 guesses with the bonds half made, and refined the lowest, which it also tried at 24 other places. Another learned potential climbed from 32 copies of the lowest tops. DFT tried 2 of the lowest paths, and a lower one may exist. Moves between sites and conformers are taken to be faster than the step. One calculator jumped between all these structures, which is the likely cause of any warning on its trajectory's energy.", "known_errors": ["Against 15 barriers of small molecules on Ru, Rh, Ir and NiAl, derived from measurements (three are those of functionals that match molecular beams, one of them RPBE), the mean absolute error was 0.41 eV (46% of the mean size) in rev-vdW-DF2, 0.50 (55%) in r²SCAN+rVV10, 0.35 (39%) in optB88-vdW and 0.16 (18%) in RPBE. On average rev-vdW-DF2 put the 7 from the gas 0.56 eV (77%) too low, the 5 splittings on the surface 0.29 eV (31%) too low and the 3 recombinations 0.28 eV (22%) too high. In rev-vdW-DF2, 29 differences between them of over 0.2 eV (0.87 on average) were 58% off, and 86% had the right sign. So rev-vdW-DF2 missed our pass mark (0.2 eV and 25%, with differences under 50% off and 85% right in sign). RPBE met it. Trends between faces are barely tested. No measured case had a halogen, a precursor or a large ligand, or was on Mo or a silicide.", "A random 162 steps were searched again on PET-MAD alone, about three times as hard and from another seed. In rev-vdW-DF2 its top was over 0.1 eV lower (about 14% of a typical barrier) in 24, and that much higher in 11. Only 10 of the lower ones were converged saddles that lead to the products, and those were at most 0.5 eV lower.", "As a test of the program alone, VASP made r²SCAN+rVV10 single points on the same structures for 1099 steps of smaller fragments without spin. Its barriers differed from our DFT code's by a mean 0.004 eV (0.6% of their mean size), and by at most 0.03."], "outcome": "The top is a saddle that was converged on DFT's forces, with a negative curvature along its mode. DFT relaxations from its two sides gave the structures before and after it. Those could stop at 0.05 eV/Å, so either may be a shelf and no true minimum.", "top_above_the_reactants_eV": {"rev-vdW-DF2": 0.01, "r²SCAN+rVV10": 0.03, "optB88-vdW": 0.01, "RPBE": 0.01, "range": "0.02 eV, of values near zero (0.02 eV without RPBE)"}, "top_above_the_free_molecule_eV": {"rev-vdW-DF2": -0.97, "r²SCAN+rVV10": -1.26, "optB88-vdW": -0.9, "RPBE": -0.37, "range": "0.89 eV, 102% of their mean size (0.36 eV without RPBE)", "signs": "agree"}, "reaction_energy_eV": {"rev-vdW-DF2": -0.13, "r²SCAN+rVV10": -0.11, "optB88-vdW": -0.12, "RPBE": -0.12, "range": "0.02 eV, 17% of their mean size (0.02 eV without RPBE)", "signs": "agree"}, "rates": {"about": "By transition-state theory, at kT/h over the highest in free energy of the top and the two sides, with no tunnelling, diffusion or count of equivalent paths. Where two fragments meet, a constant is per site, and is to be multiplied by both coverages. The adsorbate's atoms vibrate harmonically on a rigid slab, with imaginary modes and those under 50 cm⁻¹ raised to that, which understates the entropy of what is loosely bound.", "°C": [200, 300, 400], "forward": "In every method its free energy only falls, so it's at the theory's ceiling of kT/h, about 1e13 per s.", "backward": {"rev-vdW-DF2_zero_point_change_to_the_top_eV": -0.03, "rev-vdW-DF2_prefactor_over_the_top_at_300_°C_per_s": "1.7e+13", "log10_rate_constant_per_s": {"rev-vdW-DF2": [11.4, 11.8, 12.0], "r²SCAN+rVV10": [11.6, 12.0, 12.2], "optB88-vdW": [11.5, 11.8, 12.1], "RPBE": [11.5, 11.9, 12.1], "range": [0.2, 0.2, 0.2], "range_without_RPBE": [0.2, 0.2, 0.2]}}, "from_the_gas": {"about": "Of an ideal gas that is trapped at every collision, and then either leaves or takes this step, on 15 sites a nm².", "collisions_per_site_and_s_at_10_Pa": [11000.0, 10000.0, 9600.0], "log10_chance_per_collision": {"rev-vdW-DF2": [0.0, 0.0, 0.0], "r²SCAN+rVV10": [0.0, 0.0, 0.0], "optB88-vdW": [0.0, 0.0, 0.0], "RPBE": [0.0, -0.1, -0.2], "range": [0.0, 0.1, 0.2], "range_without_RPBE": [0.0, 0.0, 0.0]}}}, "in_rev-vdW-DF2": {"apart": {"BHF2*": "B to 2 Ru; H to 1 Ru", "BF2*": "B to 1 Ru", "H*": "H to 3 Ru"}, "along_the_path": {"before": {"eV_against_the_top_on_the_structures_mesh": -0.03, "parting_B2–H3_Å": 1.48, "bonded": "B to 2 Ru; H to 1 Ru"}, "top": {"eV_against_the_top_on_the_structures_mesh": 0.0, "parting_B2–H3_Å": 1.85, "bonded": "B to 1 Ru; H to 1 Ru"}, "after": {"eV_against_the_top_on_the_structures_mesh": -0.15, "parting_B2–H3_Å": 2.7, "bonded": "B to 1 Ru; H to 3 Ru"}}, "at_the_top": {"bonds_to_the_slab_Å": {"B2–Ru(s)": [2.12], "H3–Ru(s)": [1.66]}, "own_bonds_Å": {"F1–B2": 1.38, "B2–F4": 1.34}, "bader_charge_e": -0.29, "bader_charges_e": {"F1": -0.84, "B2": 1.55, "H3": -0.16, "F4": -0.84}, "work_function_eV": {"clean": 5.3, "with_it": 5.52}, "d_band_centre_of_the_bonded_atoms_when_clean_eV": -1.46, "largest_move_of_a_slab_atom_Å": 0.11, "wavenumbers_cm-1": "374i 40 56 65 204 237 321 402 541 996 1180 1805", "structure_Å": "F1 0.00 0.00 2.46; B2 -1.07 0.71 1.96; H3 -0.52 2.43 1.55; F4 -2.06 0.85 2.86; Ru(s) -0.92 1.71 0.11"}}, "notes": ["No barrier was sought between the gas and its adsorbed state."], "run_times": ["a search for a fragment's poses with the learned potential PET-MAD (68 atoms): 311 s on 16 vCPUs (AMD EPYC).", "a search for a step's saddles with the learned potential PET-MAD (68 atoms): 873 s on 16 vCPUs (Intel Xeon).", "rev-vdW-DF2 search for a saddle and its ends in our DFT code, with the learned potential PET-MAD choosing the steps, 2 runs (68 atoms): 814 to 855 s each on 16 vCPUs (Intel Xeon).", "rev-vdW-DF2 relaxation of a slab in our DFT code (64 atoms): 29 s on 16 vCPUs (AMD EPYC).", "rev-vdW-DF2 single point on a slab in our DFT code, with a search for lower electronic states, 3 runs (64 to 68 atoms): 16 to 417 s each on 16 vCPUs (AMD EPYC, Intel Xeon).", "r²SCAN+rVV10 single point on a slab in our DFT code, with a search for lower electronic states, 2 runs (64 to 68 atoms): 130 to 138 s each on 16 vCPUs (AMD EPYC).", "optB88-vdW single point on a slab in our DFT code, with a search for lower electronic states, 2 runs (64 to 68 atoms): 32 to 46 s each on 16 vCPUs (AMD EPYC).", "RPBE single point on a slab in our DFT code, with a search for lower electronic states, 2 runs (64 to 68 atoms): 24 to 74 s each on 16 vCPUs (AMD EPYC).", "searches for saddles and their ends with a learned potential, and not DFT (68 atoms): 30 s on one shared H100.", "rev-vdW-DF2 force constants of an adsorbate by finite differences in our DFT code (68 atoms): 352 s on 16 vCPUs (AMD EPYC)."]}